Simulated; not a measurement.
{"formula": "Y2NiOs3", "space_group": "R-3m", "property": "relaxed structure and formation energy", "method": {"name": "r²SCAN", "program": "our DFT code", "known_error": "On alloys and other crystals with few anions or none in our tests, it missed measured formation enthalpies by 0.05 eV per atom and volumes by 1.5% on average. Its competing phases and elements may have used any of our builds. Put on one zero, their energies agreed within 0.13 meV per atom in nine of ten, but about one magnetic run in fifty ended in another state."}, "notes": ["A learned potential took the relaxation's first steps, and DFT finished it. No distortion of lower symmetry was looked for, except any that an order of spins or orbitals brings, so the crystal may be unstable against one.", "The values with spin–orbit coupling rest on a further run, with no atom moved. All the others leave it out. In our tests on six compounds, our DFT code and VASP differed by 0.01 eV per atom on average in the coupling's effect on the formation energy.", "The hull is built from a list of measured and predicted phases of these elements, in the same method. Most of those were relaxed by a learned potential and then loosely by DFT, which in a few left the potential's cell as it was.", "In our tests the cohesive energies of 22 transition metals missed by 0.4 eV per atom on average, and a compound carries its elements' errors in proportion.", "The states at the Fermi level are averaged over about 0.1 eV.", "The formation energy is relative to hcp Y (ferromagnetic in r²SCAN, unlike the real metal; the moments lower that metal by about 40 meV per Y atom), ferromagnetic fcc Ni and hcp Os.", "Our list of phases has no other structure of this formula, so none was compared."], "structure": {"cell": {"a": 5.224, "c": 13.13}, "sites": [["Y", "6c", 0, 0, 0.377], ["Ni", "3a", 0, 0, 0], ["Os", "9d", 0.5, 0, 0.5]], "relaxed_in": "r²SCAN", "before_relaxation": {"source": "a calculated one from the Alexandria database", "space_group": "R-3m", "cell": {"a": 5.263, "c": 13.189}, "sites": [["Y", "6c", 0, 0, 0.3769], ["Ni", "3a", 0, 0, 0], ["Os", "9d", 0.5, 0, 0.5]]}}, "values": {"formation_energy_eV_per_atom": -0.361, "energy_above_hull_meV_per_atom": 0, "cohesive_energy_eV_per_atom": 6.57, "band_gap_eV": 0.0, "states_at_fermi_level_per_eV_per_atom": 0.51, "unenhanced_sommerfeld_coefficient_mJ_per_K2_per_mol_of_atoms": 1.19, "density_g_per_cm3": 12.96, "volume_Å3_per_atom": 17.24, "magnetic_order": "none", "formation_energy_with_spin_orbit_eV_per_atom": -0.374, "band_gap_with_spin_orbit_eV": 0.0, "states_at_fermi_level_with_spin_orbit_per_eV_per_atom": 0.48, "dimensions_of_bonding": 3, "is_polar": false, "nearest_neighbours_Å": {"Os–Os": 2.61, "Ni–Os": 2.66, "Y–Ni": 3.07}, "neighbours": {"Y": "3 Ni at 3.07 Å, 9 Os (6 at 3.07 and 3 at 3.15 Å) and 4 Y at 3.23 Å", "Ni": "6 Os at 2.66 Å and 6 Y at 3.07 Å [icosahedron]", "Os": "4 Os at 2.61 Å, 2 Ni at 2.66 Å and 6 Y (4 at 3.07 and 2 at 3.15 Å) [icosahedron]"}, "lowest_mixture_of_other_formulas": [{"formula": "YOs2", "space_group": "P6_3/mmc", "share_of_atoms": 0.5, "formation_energy_eV_per_atom": -0.328, "structure_is_from": "the Materials Project"}, {"formula": "YNiOs", "space_group": "Imma", "share_of_atoms": 0.5, "formation_energy_eV_per_atom": -0.355, "structure_is_from": "Alexandria"}], "energy_above_that_mixture_meV_per_atom": -19}, "notes_on_the_results": {"notes": ["The relaxed crystal is itself among the listed phases, one built by analogy with a form of Y₂NiRu₃.", "No lower state came from starting with parallel spins."]}, "run_times": {"relaxation_and_ground_state": ["The learned potential PET-OMat, first guess at the structure, which DFT may not use (6 atoms): 11 s on 4 vCPUs (AMD EPYC).", "Our DFT code, r²SCAN single point, 5 runs (6 atoms): from 5 s (7×7×7 k-mesh, light settings) to 11 s (7×7×7 k-mesh, spin-polarised, light settings) on 4 vCPUs (Intel Xeon), summing to 45 s.", "Our DFT code, r²SCAN relaxation (6 atoms, 7×7×7 k-mesh, 4 steps): 15 s on 4 vCPUs (Intel Xeon).", "Our DFT code, r²SCAN relaxation (6 atoms, 1,024 k-points, 3 steps): 8 s on 16 vCPUs (Intel Xeon).", "Our DFT code, r²SCAN single point with band energies (6 atoms, 432 k-points, bands at 209 k-points): 11 s on 4 vCPUs (Intel Xeon).", "Our DFT code, r²SCAN single point with density of states (6 atoms, 6×6×6 k-mesh, 12×12×12 k-mesh for the density of states): 11 s on 4 vCPUs (Intel Xeon).", "Our DFT code, r²SCAN+SOC single point with density of states (6 atoms, 6×6×6 k-mesh, 12×12×12 k-mesh for the density of states): 11 s on 16 vCPUs (Intel Xeon).", "Together these used 11 vCPU-minutes."]}}